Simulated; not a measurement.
{"formula": "Ca2ScPt4Si3", "space_group": "P-4m2", "property": "optical response and colour of a metal", "method": {"name": "r²SCAN", "program": "dft", "known_error": "In our tests on 21 metals, its reflectance near 633 nm missed the measured one by 4 percentage points in the median, but by 19 to 28 in copper, TiN and AuAl₂, and in an earlier test by 38 in VN."}, "notes": ["The spectrum is that of independent particles, without local fields or spin–orbit coupling. The free electrons' damping isn't calculated, but taken as 0.1 eV. The transitions between bands are smeared by 0.1 eV, and their lifetimes, which would smooth peaks and dips, are left out.", "A reflectance is a flat surface's at normal incidence, and the colour is that of its mirror reflection in daylight. They and ε are means over polarisations. The film is free-standing and has that mean ε, and the sunlight is AM1.5G. The sphere is far smaller than the wavelength, and a value for a range is a mean over photon energy.", "The lowest plasmon is taken as the first energy at which ε₁ rises through zero with an ε₂ under 2, or under 5 if that zero is sharp. The strongest peak of energy loss can lie far higher. Over 8 eV ε₁ often grazes zero, so the plasmon can be many eV wide, and another zero could have counted. Its energy hasn't been tested against measurement."], "values": {"unscreened_plasma_energy_of_free_electrons_eV": 3.6, "least_unscreened_plasma_energy_over_polarisations_eV": 2.73, "polarisation_of_plasmon_and_onset": "across c", "lowest_plasmon_eV": 15.31, "interband_onset_eV": null, "reflectance_percent": {"450 nm": 39, "550 nm": 45, "633 nm": 45, "650 nm": 46}, "permittivity_at_633_nm": {"ε1": -2.6, "ε2": 9.6}, "interband_ε2": {"0.5 eV": 77, "0.75 eV": 54, "1 eV": 31, "1.25 eV": 25, "1.5 eV": 19, "2 eV": 9.4, "3 eV": 11, "5 eV": 7.4}, "plasmonic_quality_−ε1/ε2_at_633_nm": 0.27, "colour_CIELAB": {"L*": 73, "a*": -3, "b*": 5, "C*": 6}, "sunlight_absorbed_by_an_opaque_piece_percent": 43, "daylight_through_a_10_nm_film_percent": 40, "width_of_hyperbolic_range_eV": 0.0, "absorption_of_a_small_sphere_in_water_um2_per_um3": {"400 to 700 nm": 21, "700 to 1350 nm": 8.1}, "mean_interband_ε2_from_800_to_2500_nm": 38}, "structure": {"cell": {"a": 4.175, "c": 10.519}, "sites": [["Ca", "2g", 0, 0.5, 0.2623], ["Sc", "1a", 0, 0, 0], ["Pt", "1c", 0.5, 0.5, 0.5], ["Pt", "1d", 0, 0, 0.5], ["Pt", "2g", 0, 0.5, 0.8491], ["Si", "1b", 0.5, 0.5, 0], ["Si", "2g", 0, 0.5, 0.6245]], "relaxed_in": "r²SCAN", "starting_structure": "a calculated one from the Alexandria database"}, "ground_state": {"method": "r²SCAN", "program": "dft", "energy_above_hull_meV_per_atom": 71, "magnetic_order": "none"}, "notes_on_the_results": {"notes": ["The free electrons' plasma energy is 3.60 eV (4.0 across c and 2.7 along c). The plasmon is given for light polarised across c, where the crystal conducts best. That polarisation's ε₁ first rises through zero at 1.85 eV, but with an ε₂ of 7.4 that is too damped to count as a plasmon. The lowest zero that is sharp, or has little loss, is the plasmon at 15.31 eV.", "Up to 8 eV, the mean ε₂ of the transitions between bands has local peaks of 11 at 3.0 eV and 9.5 at 4.4 eV. For light polarised across c, the ε₂ of the transitions between bands is already over 1 at 0.3 eV, the lowest energy that is looked at, so no onset is given. A clear window, in which it stays under 1 just above the plasmon, is looked for only where the plasmon lies under 5 eV.", "At 633 nm, by axis, ε is 1.6 + 7.4i across c and −11 + 14i along c. Depending on the polarisation, it reflects 33% across c and 67% along c, a contrast of 34 points.", "Between 0.5 and 5 eV, a small sphere of it in water absorbs with its most prominent peak at 1.75 eV, where its cross-section for each volume is 18 μm² per μm³ and ε is −2.0 + 7.5i for the polarisation that absorbs most. By 5 eV that cross-section has risen further, to 59. The sphere's plasmon needs ε₁ near −3.5 and a small ε₂.", "From 1.86 eV to 3.53 eV, ε₁ is negative for one polarisation and positive for another, and that is the widest of several such stretches. But to count as hyperbolic it has to be larger in size than ε₂ in both, and no such range is 0.05 eV wide. Within that stretch it comes nearest at 2.67 eV, where ε is 4.7 + 8.6i across c and −4.0 + 7.1i along c."]}, "run_times": {"this_property": ["r²SCAN single point with independent-particle optics (10 atoms, 324 k-points, 162-point k-mesh for the optics, 150 bands, k·p interpolation between the k-points): 91 s on 4 vCPUs (AMD EPYC)."]}}